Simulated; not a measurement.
{"formula": "Sc7Zr3", "space_group": "C2/m", "property": "orbital make-up of the electronic states", "method": {"name": "r²SCAN, with Löwdin's projections of the states", "program": "our DFT code", "known_error": "In our tests on 61 crystals, our DFT code and VASP agreed within 0.05 eV on a centre and 1 point on a share nine times in ten, but another choice of orbitals often changes a share by 10 to 60% of itself, and typically moves a centre by 0.1 eV, or by 0.3 for an early metal's d and 0.7 for a metal's p."}, "notes": ["Our DFT code projects the states on free atoms' orbitals, made orthogonal by Löwdin's method, and our own script averages over energy, so counts and shares are approximate.", "A shell's centre is the mean energy of the middle 80% of its filled states, over all its element's atoms, and its marks are the means around their 10% and 90% points. Its count includes its share of the bonds, so a formally empty shell has one too.", "Energies are from the Fermi level, and states are counted down to −17 eV. A shell may have gaps between its marks, so its centre is a mean and needn't be a level. Weight in a distant band can pull a mark far out, and the centre too.", "Densities of states are of both spins, and are converged to about 5%, except beside narrow peaks and in dips. Those at the Fermi level are averaged over about 0.1 eV, so beside a steep edge they take in its tail.", "The rest of the states lies in shells that aren't named, such as most elements' outer s, or in no orbital, as between the atoms. Most metals' empty p shells aren't projected on, so their neighbours' counts and shares take in part of that weight.", "The d shell of Sc is wide enough to take in part of the neighbours' states, so its weight in the filled states and at the Fermi level can be too high."], "caution": "The crystal's structure or ground state is in some doubt; see the notes after the results.", "values": {"filled_shells": {"Sc 3d": {"electrons_per_atom": 1.8, "centre_eV": -0.95, "lower_mark_eV": -2.1, "upper_mark_eV": -0.2}, "Zr 4d": {"electrons_per_atom": 3.3, "centre_eV": -1.0, "lower_mark_eV": -2.2, "upper_mark_eV": -0.2}}, "states_at_the_fermi_level_per_eV_per_atom": 1.16, "mean_states_per_eV_per_atom_in_ranges_from_the_fermi_level": {"−1.5 to 0 eV": 1.27, "−0.3 to 0 eV": 1.35, "0 to 0.3 eV": 1.29, "0 to 1.5 eV": 1.47}, "shares_at_the_fermi_level_percent": {"Sc 3d": 51, "Zr 4d": 29, "the rest": 20}, "states_at_the_fermi_level_per_eV_per_atom_of_its_element": {"Sc 3d": 0.84, "Zr 4d": 1.12}}, "structure": {"cell": {"a": 16.599, "b": 4.558, "c": 6.527, "beta": 101.74}, "sites": [["Sc", "2a", 0, 0, 0], ["Sc", "4i", 0.1985, 0, 0.6069], ["Sc", "4i", 0.3987, 0, 0.1999], ["Sc", "4i", 0.4004, 0, 0.6971], ["Zr", "2c", 0, 0, 0.5], ["Zr", "4i", 0.2036, 0, 0.0917]], "relaxed_in": "r²SCAN", "starting_structure": "a calculated one from the Alexandria database"}, "ground_state": {"method": "r²SCAN", "program": "our DFT code", "energy_above_hull_meV_per_atom": 74, "magnetic_order": "antiferromagnetic", "kind_of_order_is_decided_in_this_method": false}, "notes_on_the_results": {"notes": ["Within 1.5 eV of the Fermi level the density of states, per eV and atom and averaged over about 0.1 eV, is highest (1.81) at +0.90 eV. Within 1.5 eV of the Fermi level it is lowest (0.86) at −1.30 eV.", "The remaining notes are on the crystal's structure and ground state.", "The magnetic order is undecided, since the lowest states are too close to rank with confidence. DFT often gives a metal weak moments that the real one lacks, so this one's may not be real."]}, "run_times": {"this_property": ["Our DFT code, r²SCAN single point with density of states (10 atoms, 384 k-points, 2,475-point k-mesh for the density of states, spin-polarised): 9.6 min on 16 vCPUs (AMD EPYC)."]}}